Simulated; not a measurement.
{"material": "Hf0.5Zr0.5O2 with Ce on 18.8% of the cation sites, stress-free", "series": ["Hf0.5Zr0.5O2 with 6 X on cation sites, in a cell of 32 formula units, stress-free: the element X changes", "Hf0.5Zr0.5O2 with n Ce on cation sites, in a cell of 32 formula units, stress-free: the number n changes", "Fluorite oxides with 6 Ce on cation sites, in a cell of 32 formula units, stress-free: the host changes"], "method": "Plane-wave PAW DFT in our DFT code, with static nuclei, in a neutral periodic cell of 32 formula units, Hf13Zr13Ce6O64. Structures were searched with the learned potential PET-MAD, which also proposed the steps, and relaxed on r²SCAN+rVV10's forces at the k-point (¼, ¼, ¼). Values in r²SCAN, PBEsol and LDA are each relaxed again in that functional, on its own lattice, and HSE06's are single points on the r²SCAN+rVV10 structures. Energies, gaps and charges are taken on four k-points that include Γ, after a search for lower electronic states, which also tries spin in the main method, and in the others if the gap is narrow. A gap is between the last filled and the first empty level there, a defect's included. The smooth cutoff is centred at 570 eV, or 510 eV in HSE06. The cell's edges are free and its angles held. The polar phase's long axis is a, its polar and spacer layers alternate along b, and its polar axis is c. Space groups are those of the pure oxides. The starting state was tested for a plateau by relaxing its atoms further, towards 0.001 eV/Å, and then its cell if they moved, and any fall of over 0.5 meV per formula unit was kept. The reversed states and any minimum on a route weren't tested so. The cations are in one fixed quasi-random arrangement. Coordinations are Hoppe's effective ones, with their weighted bond lengths. The dopants' and vacancies' sites aren't searched again in the reversed state, so it can differ in energy. Uniform reversal is a climbing elastic band on which the rows of anions along c are held in step, as is the ions' net shift along a and b. The atoms are otherwise free. A barrier is its top over the starting state. That top wasn't tested for a second unstable direction, so a lower way may lie beside it. The polarisation is half the charge that a reversal moves along c, by Berry phases. Those phases, and the images' and the reversed state's energies, are at (¼, ¼, ¼). The steepest slope is the field along c at which the band's own path would run downhill throughout. Nothing is relaxed in a field, so it only estimates the intrinsic coercive field. Real films switch by nuclei and moving walls, at lower fields. The free path holds no atoms, and its barrier depends on the cell's size. It was searched with PET-MAD, on which its way between the saddles rests. The other methods have only the saddle that is highest in the main one.", "known_errors": ["The checks against measurements give mean differences, for r²SCAN+rVV10 unless another method is named. Our marks were set beforehand. A value's is in brackets, and changes between compositions or stresses have to be within 50% of their size, with 80% going the right way.", "The polarisation by the tetragonal route, against spontaneous ones inferred from Y-doped HfO2 films: 12% off on 3 values (mark 20%). This met our marks.", "That polarisation, against √3 times the remanent one of (111) HfO2 films with Ce, Y or Zr: 2.1 times as large on 5 values (mark 20%); the changes are 46% off; 2 of 2 go the right way. This missed our marks. A remanent value counts only the part of a film that is polar and switches.", "The steepest slope of a uniform reversal's energy against its polarisation, on the route where it's least, against the coercive fields along c of (111) HfO2 films with Ce, Y or Zr: 7.7 times as large on 5 values (mark 50%). This missed our marks. Films switch by nuclei and moving walls.", "Barriers have no measured values. Other dopants weren't checked, nor the effects of vacancies or strain.", "VASP's r²SCAN+rVV10 differs by 4% on 22 barriers (of 74 meV per formula unit on average).", "In undoped crystals, on 24 barriers (of 106 meV per formula unit on average), the differences from the RPA are 5% for r²SCAN+rVV10, 7% for r²SCAN, 5% for PBEsol, 9% for LDA and 12% for HSE06.", "The free path is searched twice, the second time harder, and the lower sound one is kept. ", "Our DFT code warns that the Berry phases' mesh is coarse, but 2×2×4 k-points changed 15 polarisations by 0.3% at most.", "Another quasi-random arrangement of the dopants changed 48 uniform barriers by 11% on average, and 37 meV per formula unit at most."], "starting_state": {"r²SCAN+rVV10": {"a_b_c_A": [5.302, 5.128, 5.149], "volume_per_cation_site_A3": 35.0, "by_element": {"Ce": {"coordination": 6.8, "bond_A": 2.273, "bader_charge_e": 2.41}, "Hf": {"coordination": 6.7, "bond_A": 2.139, "bader_charge_e": 2.73}, "Zr": {"coordination": 6.7, "bond_A": 2.151, "bader_charge_e": 2.69}, "O": {"coordination": 3.3, "bond_A": 2.162, "bader_charge_e": -1.33}}, "mean_anion_shifts_from_fluorite_A": {"tetragonal_along_a": 0.331, "polar_along_c": 0.248, "antipolar_along_c": 0.25}}, "gap_eV": {"r²SCAN+rVV10": 2.23, "HSE06": 3.79}}, "uniform_reversal": {"by the tetragonal structure": {"motion": "The threefold oxygens go back through their fluorite sites, and the same layers end polar.", "barrier_meV_per_formula_unit": {"r²SCAN+rVV10": 24.1, "r²SCAN": 25.8, "PBEsol": 19.5, "LDA": 13.3, "HSE06": 24.6}, "polarisation_uC_per_cm2": {"r²SCAN+rVV10": 44.6, "r²SCAN": 42.8, "PBEsol": 44.1, "LDA": 44.6}, "steepest_slope_as_a_field_there_and_back_MV_per_cm": {"r²SCAN+rVV10": [6.9, 6.4], "r²SCAN": [7.0, 6.6], "PBEsol": [6.2, 5.5], "LDA": [5.0, 4.8]}, "reversed_state's_energy_meV_per_formula_unit": {"r²SCAN+rVV10": 2.2, "r²SCAN": 2.1, "PBEsol": 2.2, "LDA": 2.5}, "r²SCAN+rVV10": {"band": "It began as a straight one by the undistorted tetragonal structure, since a band by way of the relaxed tetragonal minimum was higher.", "anions'_mean_travel_against_the_cations_A": 0.501, "effective_charge_of_an_anion_over_that_travel_e": -1.94, "images": {"charge_switched_uC_per_cm2": [0.0, 6.0, 12.0, 18.5, 25.2, 33.8, 44.5, 55.3, 64.1, 70.7, 77.1, 83.3, 89.2], "energy_meV_per_formula_unit": [0.0, 3.8, 12.4, 20.7, 23.4, 20.0, 16.6, 20.3, 24.0, 21.4, 13.6, 5.6, 2.2], "largest_force_left_eV_per_A": 0.04}}, "top": {"r²SCAN+rVV10": {"a_b_c_A": [5.27, 5.138, 5.146], "volume_per_cation_site_A3": 34.84, "by_element": {"Ce": {"coordination": 7.3, "bond_A": 2.293, "bader_charge_e": 2.41}, "Hf": {"coordination": 6.4, "bond_A": 2.135, "bader_charge_e": 2.73}, "Zr": {"coordination": 6.4, "bond_A": 2.148, "bader_charge_e": 2.69}, "O": {"coordination": 3.3, "bond_A": 2.165, "bader_charge_e": -1.33}}, "mean_anion_shifts_from_fluorite_A": {"tetragonal_along_a": 0.272, "polar_along_c": -0.103, "antipolar_along_c": -0.083}}, "gap_eV": {"r²SCAN+rVV10": 2.4, "HSE06": 3.9}}}, "with the layers changing roles": {"motion": "The spacer layers turn polar as the polar ones turn into spacers. Halfway is the Pbcn structure, or the tetragonal one where the antipolar shift vanishes.", "barrier_meV_per_formula_unit": {"r²SCAN+rVV10": 26.2, "r²SCAN": 27.3, "PBEsol": 21.9, "LDA": 16.7, "HSE06": 25.8}, "polarisation_uC_per_cm2": {"r²SCAN+rVV10": 45.0, "r²SCAN": 43.1, "PBEsol": 44.7, "LDA": 45.7}, "steepest_slope_as_a_field_there_and_back_MV_per_cm": {"r²SCAN+rVV10": [7.0, 7.2], "r²SCAN": [6.9, 7.3], "PBEsol": [6.1, 6.5], "LDA": [5.4, 5.2]}, "reversed_state's_energy_meV_per_formula_unit": {"r²SCAN+rVV10": 1.7, "r²SCAN": 1.7, "PBEsol": 2.0, "LDA": 2.8}, "antipolar_shift_near_halfway_A": {"r²SCAN+rVV10": 0.03, "r²SCAN": 0.02, "PBEsol": 0.01, "LDA": 0.02}, "r²SCAN+rVV10": {"anions'_mean_travel_against_the_cations_A": 0.507, "effective_charge_of_an_anion_over_that_travel_e": -1.94, "images": {"charge_switched_uC_per_cm2": [0.0, 5.2, 10.5, 16.0, 24.8, 28.6, 37.2, 51.0, 59.4, 63.8, 65.7, 74.4, 80.3, 85.1, 90.0], "energy_meV_per_formula_unit": [0.0, 2.9, 10.1, 18.1, 23.9, 23.3, 19.0, 19.8, 24.2, 26.1, 26.2, 20.3, 11.5, 4.5, 1.7], "largest_force_left_eV_per_A": 0.06}}, "top": {"r²SCAN+rVV10": {"a_b_c_A": [5.273, 5.144, 5.148], "volume_per_cation_site_A3": 34.9, "by_element": {"Ce": {"coordination": 7.3, "bond_A": 2.291, "bader_charge_e": 2.41}, "Hf": {"coordination": 6.3, "bond_A": 2.13, "bader_charge_e": 2.73}, "Zr": {"coordination": 6.4, "bond_A": 2.148, "bader_charge_e": 2.69}, "O": {"coordination": 3.2, "bond_A": 2.162, "bader_charge_e": -1.33}}, "mean_anion_shifts_from_fluorite_A": {"tetragonal_along_a": 0.278, "polar_along_c": -0.112, "antipolar_along_c": 0.087}}, "gap_eV": {"r²SCAN+rVV10": 2.44, "HSE06": 3.95}}}, "across the cation planes": {"motion": "The threefold oxygens go on through a plane of cations, by the Pbcm structure. That moves charge the opposite way to the other two routes.", "barrier_meV_per_formula_unit": {"r²SCAN+rVV10": 133.3, "r²SCAN": 145.5, "PBEsol": 138.1, "LDA": 137.1, "HSE06": 164.6}, "polarisation_uC_per_cm2": {"r²SCAN+rVV10": 73.2, "r²SCAN": 74.4, "PBEsol": 74.2, "LDA": 75.5}, "steepest_slope_as_a_field_there_and_back_MV_per_cm": {"r²SCAN+rVV10": [13.2, 13.0], "r²SCAN": [14.0, 13.8], "PBEsol": [14.4, 13.9], "LDA": [14.6, 14.3]}, "reversed_state's_energy_meV_per_formula_unit": {"r²SCAN+rVV10": 2.1, "r²SCAN": 2.1, "PBEsol": 2.3, "LDA": 2.7}, "r²SCAN+rVV10": {"anions'_mean_travel_against_the_cations_A": 0.785, "effective_charge_of_an_anion_over_that_travel_e": -2.04, "images": {"charge_switched_uC_per_cm2": [0.0, 8.1, 18.6, 33.2, 51.6, 72.5, 93.6, 112.5, 127.9, 138.6, 146.4], "energy_meV_per_formula_unit": [0.0, 6.6, 29.3, 70.7, 114.7, 133.2, 115.7, 73.7, 30.5, 8.0, 2.1], "largest_force_left_eV_per_A": 0.04}}, "top": {"r²SCAN+rVV10": {"a_b_c_A": [5.324, 5.071, 5.069], "volume_per_cation_site_A3": 34.22, "by_element": {"Ce": {"coordination": 6.8, "bond_A": 2.289, "bader_charge_e": 2.4}, "Hf": {"coordination": 6.1, "bond_A": 2.115, "bader_charge_e": 2.71}, "Zr": {"coordination": 6.1, "bond_A": 2.131, "bader_charge_e": 2.67}, "O": {"coordination": 3.0, "bond_A": 2.135, "bader_charge_e": -1.32}}, "mean_anion_shifts_from_fluorite_A": {"tetragonal_along_a": 0.373, "polar_along_c": 0.628, "antipolar_along_c": 0.628}}, "gap_eV": {"r²SCAN+rVV10": 2.14, "HSE06": 3.63}}}}, "easiest_uniform_route": {"r²SCAN+rVV10": "by the tetragonal structure", "r²SCAN": "by the tetragonal structure or with the layers changing roles (within 2 meV)", "PBEsol": "by the tetragonal structure", "LDA": "by the tetragonal structure", "HSE06": "by the tetragonal structure or with the layers changing roles (within 2 meV)"}, "lowest_free_path_found": {"search": "PET-MAD relaxed 14 paths, towards 3 reversed states. The one that was kept, by its r²SCAN+rVV10 top, began as the route with the layers changing roles, taken as a moving front. It has 2 high summits in PET-MAD, of which r²SCAN+rVV10 refined 2.", "barrier_meV_per_formula_unit": {"r²SCAN+rVV10": 19.5, "r²SCAN": 19.7, "PBEsol": 16.0, "LDA": 10.4, "HSE06": 20.0}, "r²SCAN+rVV10": {"barrier_eV_per_cell": 0.62, "barrier_over_the_lowest_uniform_one": 0.81, "rows_of_oxygen_at_the_top": {"under a fifth of the way": 8, "on their way": 6, "over four fifths of the way": 2}}, "top": {"r²SCAN+rVV10": {"a_b_c_A": [5.277, 5.14, 5.152], "volume_per_cation_site_A3": 34.93, "by_element": {"Ce": {"coordination": 7.4, "bond_A": 2.3, "bader_charge_e": 2.42}, "Hf": {"coordination": 6.4, "bond_A": 2.129, "bader_charge_e": 2.73}, "Zr": {"coordination": 6.4, "bond_A": 2.147, "bader_charge_e": 2.69}, "O": {"coordination": 3.2, "bond_A": 2.162, "bader_charge_e": -1.33}}, "mean_anion_shifts_from_fluorite_A": {"tetragonal_along_a": 0.281, "polar_along_c": 0.109, "antipolar_along_c": 0.088}}, "gap_eV": {"r²SCAN+rVV10": 2.33, "HSE06": 3.82}}}, "changes": {"from": "Hf0.5Zr0.5O2, stress-free", "the barrier to uniform reversal by the tetragonal structure, in meV per formula unit": {"r²SCAN+rVV10": -38.1, "r²SCAN": -35.3, "PBEsol": -39.7, "LDA": -43.6, "HSE06": -34.8, "methods_agree_on_the_sign": "yes"}, "the barrier to uniform reversal with the layers changing roles, in meV per formula unit": "Not compared, as the two cases' bands pass by different structures halfway.", "the barrier to uniform reversal across the cation planes, in meV per formula unit": {"r²SCAN+rVV10": -14.9, "r²SCAN": -16.3, "PBEsol": -14.3, "LDA": -11.2, "HSE06": -16.9, "methods_agree_on_the_sign": "yes"}, "the barrier on the lowest free path found, in meV per formula unit": {"methods_agree_on_the_sign": "yes", "note": "The two paths lead to different reversed states, by different routes, which the methods can rank differently."}, "the polarisation that reverses by the tetragonal structure, in μC/cm²": {"r²SCAN+rVV10": -9.2, "r²SCAN": -9.2, "PBEsol": -10.4, "LDA": -12.1, "methods_agree_on_the_sign": "yes"}, "the polarisation that reverses across the cation planes, in μC/cm²": {"r²SCAN+rVV10": 5.9, "r²SCAN": 5.9, "PBEsol": 7.2, "LDA": 8.8, "methods_agree_on_the_sign": "yes"}}, "r²SCAN+rVV10_structure_at_the_top_by_the_tetragonal_structure": {"cell_A": [[10.541, 0.0, 0.0], [0.0, 10.276, 0.0], [0.0, 0.0, 10.293]], "fractional_positions": {"Ce": "0.9944 0.0000 0.0206; 0.2491 0.5014 0.2664; 0.5008 0.2435 0.2666; 0.4956 0.4987 0.5212; 0.5003 0.7525 0.7691; 0.7556 0.5037 0.2667", "Hf": "0.9917 0.0040 0.5270; 0.0058 0.2514 0.7719; 0.9904 0.5014 0.5267; 0.0066 0.7487 0.2793; 0.2383 0.2459 0.5226; 0.2370 0.7418 0.5297; 0.5080 0.2465 0.7768; 0.4964 0.5047 0.0196; 0.5026 0.7526 0.2693; 0.7559 0.0067 0.7718; 0.7450 0.2456 0.0246; 0.7432 0.2467 0.5284; 0.7424 0.7504 0.0200", "Zr": "0.0055 0.2456 0.2780; 0.9965 0.5054 0.0204; 0.0024 0.7434 0.7714; 0.2522 0.9928 0.2738; 0.2564 0.0105 0.7741; 0.2415 0.2443 0.0239; 0.2547 0.5004 0.7736; 0.2441 0.7534 0.0197; 0.4978 0.9996 0.0214; 0.4891 0.0069 0.5221; 0.7581 0.0045 0.2771; 0.7560 0.5014 0.7751; 0.7440 0.7512 0.5198", "O": "0.1450 0.1272 0.1532; 0.0979 0.1127 0.3970; 0.1444 0.1158 0.6437; 0.1099 0.1286 0.8908; 0.0975 0.3719 0.1363; 0.1445 0.3574 0.3898; 0.0866 0.3627 0.6324; 0.1614 0.3686 0.8864; 0.1386 0.6302 0.1395; 0.1003 0.6192 0.4010; 0.1380 0.6131 0.6465; 0.1025 0.6227 0.8929; 0.0996 0.8707 0.1463; 0.1634 0.8572 0.3847; 0.0837 0.8592 0.6275; 0.1506 0.8715 0.8837; 0.3868 0.1152 0.1399; 0.3445 0.1273 0.4014; 0.3971 0.1304 0.6501; 0.3547 0.1435 0.8914; 0.3567 0.3747 0.1169; 0.3879 0.3794 0.3819; 0.3327 0.3780 0.6327; 0.4214 0.3994 0.8662; 0.3993 0.6263 0.1435; 0.3551 0.6484 0.3944; 0.3772 0.6301 0.6467; 0.3492 0.6298 0.9010; 0.3433 0.8719 0.1394; 0.4172 0.8981 0.3727; 0.3358 0.8855 0.6315; 0.3928 0.8935 0.8902; 0.6453 0.1171 0.1427; 0.6092 0.1102 0.4004; 0.6471 0.1209 0.6496; 0.6032 0.1194 0.8971; 0.6059 0.3734 0.1261; 0.6469 0.3629 0.3943; 0.5969 0.3600 0.6413; 0.6679 0.3582 0.8801; 0.6409 0.6303 0.1404; 0.6055 0.6279 0.3925; 0.6487 0.6229 0.6466; 0.6094 0.6147 0.8986; 0.5881 0.8647 0.1255; 0.6661 0.8578 0.3682; 0.5921 0.8695 0.6184; 0.6542 0.8740 0.8836; 0.8879 0.1386 0.1495; 0.8520 0.1360 0.3986; 0.8971 0.1368 0.6458; 0.8523 0.1389 0.8899; 0.8531 0.3844 0.1157; 0.9059 0.3860 0.3831; 0.8384 0.3904 0.6260; 0.9176 0.3964 0.8687; 0.8983 0.6382 0.1421; 0.8619 0.6423 0.3982; 0.8938 0.6330 0.6452; 0.8520 0.6340 0.8960; 0.8365 0.8844 0.1313; 0.9154 0.8951 0.3764; 0.8344 0.8968 0.6225; 0.8966 0.8830 0.8696"}}, "run_times": ["tighter r²SCAN+rVV10 relaxations of the phases in our DFT code, 11 runs (96 atoms): 55 to 131 s each on 8 vCPUs (AMD EPYC, Intel Xeon).", "one route's r²SCAN+rVV10 relaxations and elastic bands in our DFT code, with starts and steps from PET-MAD, 4 runs (96 atoms): 844 to 2,887 s each on 4 vCPUs (AMD EPYC).", "a search for paths with PET-MAD, and its r²SCAN+rVV10 saddles in our DFT code (96 atoms): 1,193 s on 8 vCPUs (AMD EPYC).", "a search for paths with PET-MAD, and its r²SCAN+rVV10 saddles in our DFT code (96 atoms): 971 s on 16 vCPUs (AMD EPYC).", "r²SCAN+rVV10 single points in our DFT code, with a search for lower electronic states and Bader charges (96 atoms): 785 s on 16 vCPUs (AMD EPYC).", "the phases, bands and saddle relaxed again in r²SCAN, in our DFT code, with steps from PET-MAD (96 atoms): 1,295 s on 8 vCPUs (AMD EPYC).", "tighter r²SCAN relaxations of the phases in our DFT code (96 atoms): 286 s on 8 vCPUs (AMD EPYC).", "r²SCAN single points in our DFT code, with a search for lower electronic states (96 atoms): 306 s on 16 vCPUs (AMD EPYC).", "the phases, bands and saddle relaxed again in PBEsol, in our DFT code, with steps from PET-MAD (96 atoms): 1,155 s on 8 vCPUs (AMD EPYC).", "tighter PBEsol relaxations of the phases in our DFT code (96 atoms): 193 s on 8 vCPUs (AMD EPYC).", "PBEsol single points in our DFT code, with a search for lower electronic states (96 atoms): 241 s on 16 vCPUs (AMD EPYC).", "the phases, bands and saddle relaxed again in LDA, in our DFT code, with steps from PET-MAD (96 atoms): 1,620 s on 8 vCPUs (AMD EPYC).", "tighter LDA relaxations of the phases in our DFT code (96 atoms): 292 s on 8 vCPUs (AMD EPYC).", "LDA single points in our DFT code, with a search for lower electronic states (96 atoms): 185 s on 16 vCPUs (AMD EPYC).", "HSE06 single points in our DFT code, with a search for lower electronic states (96 atoms): 98 s on one H200.", "r²SCAN+rVV10 single points in our DFT code, with a search for lower electronic states and Berry phases (96 atoms): 1,613 s on 16 vCPUs (AMD EPYC).", "r²SCAN single points in our DFT code, with a search for lower electronic states and Berry phases (96 atoms): 1,011 s on 16 vCPUs (AMD EPYC).", "PBEsol single points in our DFT code, with a search for lower electronic states and Berry phases (96 atoms): 1,003 s on 16 vCPUs (AMD EPYC).", "LDA single points in our DFT code, with a search for lower electronic states and Berry phases (96 atoms): 643 s on 16 vCPUs (AMD EPYC).", "r²SCAN+rVV10 single points in our DFT code, with a search for lower electronic states, 2 runs (96 atoms): 190 to 199 s each on 8 vCPUs (AMD EPYC)."]}